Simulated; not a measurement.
{"formula": "Ba4Pd2Cu", "space_group": "Cm", "property": "relaxed structure and formation energy", "method": {"name": "r²SCAN", "program": "dft", "known_error": "On alloys and other crystals with few anions or none in our tests, it missed measured formation enthalpies by 0.05 eV per atom and volumes by 1.5% on average. Its competing phases and elements may have used any of our builds. Put on one zero, their energies agreed within 0.13 meV per atom in nine of ten, but about one magnetic run in fifty ended in another state."}, "notes": ["A learned potential took the relaxation's first steps, and DFT finished it. No distortion of lower symmetry was looked for, except any that an order of spins or orbitals brings, so the crystal may be unstable against one.", "The hull is built from a list of measured and predicted phases of these elements, in the same method. Most of those were relaxed by a learned potential and then loosely by DFT, which in a few left the potential's cell as it was.", "In our tests the cohesive energies of 22 transition metals missed by 0.4 eV per atom on average, and a compound carries its elements' errors in proportion.", "The states at the Fermi level are averaged over about 0.1 eV.", "A label such as Ba1 counts that element's sites, in the structure's order.", "The formation energy is relative to bcc Ba, fcc Pd (ferromagnetic in r²SCAN, unlike the real metal; the moments lower that metal by about 10 meV per Pd atom) and fcc Cu.", "Our list of phases has no other structure of this formula, so none was compared."], "values": {"formation_energy_eV_per_atom": -0.328, "energy_above_hull_meV_per_atom": 59, "cohesive_energy_eV_per_atom": 3.22, "band_gap_eV": 0.0, "states_at_fermi_level_per_eV_per_atom": 0.52, "unenhanced_sommerfeld_coefficient_mJ_per_K2_per_mol_of_atoms": 1.23, "density_g_per_cm3": 5.42, "volume_Å3_per_atom": 36.15, "magnetic_order": "none", "dimensions_of_bonding": 3, "is_polar": true, "nearest_neighbours_Å": {"Pd–Cu": 2.74, "Pd–Pd": 3.1, "Ba–Cu": 3.18, "Ba–Pd": 3.2}, "neighbours": {"Ba1": "2 Cu at 3.18 and 3.39 Å and 3 Pd (2 at 3.26 and 1 at 3.36 Å)", "Ba2": "2 Cu at 3.21 and 3.61 Å, 3 Pd (2 at 3.23 and 1 at 3.40 Å) and 4 Ba (2 at 4.04 and 2 at 4.16 Å)", "Ba3": "4 Pd (1 at 3.26, 1 at 3.35 and 2 at 3.38 Å), 1 Cu at 3.56 Å and 2 Ba at 3.95 Å", "Ba4": "4 Pd (1 at 3.26, 2 at 3.35 and 1 at 3.56 Å), 1 Cu at 3.80 Å and 2 Ba at 3.89 Å", "Ba5": "4 Pd at 3.25 to 3.53 Å, 2 Cu at 3.33 and 3.42 Å and 8 Ba at 3.95 to 4.36 Å", "Ba6": "3 Pd (1 at 3.20, 1 at 3.21 and 1 at 3.27 Å), 2 Cu at 3.27 and 3.40 Å and 2 Ba at 3.89 and 4.04 Å", "Pd1": "7 Ba at 3.20 to 3.56 Å", "Pd2": "2 Pd at 3.10 Å and 7 Ba at 3.26 to 3.40 Å", "Pd3": "1 Cu at 2.74 Å, 1 Pd at 3.10 Å and 7 Ba at 3.21 to 3.53 Å", "Cu1": "7 Ba at 3.27 to 3.61 Å", "Cu2": "2 Pd at 2.74 Å (113° apart) and 7 Ba at 3.18 to 3.80 Å"}, "lowest_mixture_of_other_formulas": [{"formula": "Ba2Pd", "space_group": "R3m", "share_of_atoms": 0.857, "formation_energy_eV_per_atom": -0.452, "structure_is_from": "OQMD"}, {"formula": "Cu", "share_of_atoms": 0.143}], "energy_above_that_mixture_meV_per_atom": 59}, "structure": {"cell": {"a": 12.848, "b": 9.619, "c": 8.636, "beta": 108.48}, "sites": [["Ba", "2a", 0, 0, 0], ["Ba", "2a", 0.0105, 0, 0.5061], ["Ba", "2a", 0.4873, 0, 0.9892], ["Ba", "2a", 0.4997, 0, 0.5073], ["Ba", "4b", 0.2262, 0.2442, 0.8626], ["Ba", "4b", 0.247, 0.2462, 0.368], ["Pd", "2a", 0.2759, 0, 0.1366], ["Pd", "2a", 0.2898, 0, 0.6419], ["Pd", "4b", 0.4364, 0.263, 0.7154], ["Cu", "2a", 0.7796, 0, 0.1362], ["Cu", "2a", 0.8119, 0, 0.6563]], "relaxed_in": "r²SCAN", "before_relaxation": {"source": "a calculated one from the Alexandria database", "space_group": "Cm", "cell": {"a": 12.991, "b": 9.664, "c": 8.763, "beta": 108.72}, "sites": [["Ba", "2a", 0, 0, 0], ["Ba", "2a", 0.009, 0, 0.5063], ["Ba", "2a", 0.4881, 0, 0.9898], ["Ba", "2a", 0.4996, 0, 0.5075], ["Ba", "4b", 0.224, 0.2447, 0.862], ["Ba", "4b", 0.2432, 0.2463, 0.3682], ["Pd", "2a", 0.2774, 0, 0.1382], ["Pd", "2a", 0.2885, 0, 0.6424], ["Pd", "4b", 0.4353, 0.2611, 0.7159], ["Cu", "2a", 0.7804, 0, 0.1379], ["Cu", "2a", 0.8098, 0, 0.6563]]}}, "notes_on_the_results": {"notes": ["No lower state came from starting with parallel spins."]}, "run_times": {"relaxation_and_ground_state": ["The learned potential PET-MAD, first guess at the structure, which DFT may not use (14 atoms): 16 s on 4 vCPUs (AMD EPYC).", "r²SCAN single point, 2 runs (14 atoms): 47 s (24 k-points, spin-polarised) and 86 s (75 k-points, light settings) on 4 vCPUs.", "r²SCAN single point, 2 runs (14 atoms, 75 k-points, spin-polarised, light settings): 20 to 28 s each on 16 vCPUs (AMD EPYC).", "r²SCAN relaxation, 2 runs (14 atoms): 23 s (180 k-points, 2 steps) and 32 s (105 k-points, 5 steps) on 16 vCPUs (AMD EPYC).", "r²SCAN single point with band energies (14 atoms, 105 k-points, bands at 149 k-points): 53 s on 16 vCPUs (AMD EPYC).", "Together these used 52 vCPU-minutes."]}}